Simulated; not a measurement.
{"formula": "C8H20Ga2O2", "space_group": "P-1", "property": "electric field gradients and quadrupole couplings", "method": {"name": "r²SCAN+rVV10", "program": "dft", "known_error": "In our tests on 74 crystals, 83 quadrupole couplings of various elements lay typically 10% from the measured ones, and within 25% four times in five, though small ones can be far off."}, "notes": ["The gradients are for atoms at rest. Vzz is the tensor's principal value of largest size. A coupling is the size of eQVzz/h, for the isotope's tabulated quadrupole moment Q (Stone, IAEA, INDC(NDS)-0833, 2021). A site's number counts its element's sites in the structure's order.", "Our tests had no ²H. Where water or a CH₃, NH₃ or NH₄ group turns, a measured coupling is an average, and can be far smaller.", "The remaining notes are on the crystal's structure and ground state.", "In a crystal of molecules, the gap in r²SCAN+rVV10 was typically 35 to 45% narrower than by G₀W₀ in our tests."], "structure": {"cell": {"a": 7.284, "b": 7.592, "c": 11.999, "alpha": 87.04, "beta": 81.84, "gamma": 64.19}, "sites": [["Ga", "2i", 0.1572, 0.4922, 0.0736], ["Ga", "2i", 0.306, 0.1667, 0.3946], ["H", "2i", -0.0089, 0.1455, 0.5187], ["H", "2i", 0.0205, 0.8999, 0.7087], ["H", "2i", 0.0243, 0.348, 0.5613], ["H", "2i", 0.0893, 0.1704, 0.8437], ["H", "2i", 0.0962, 0.1133, 0.0835], ["H", "2i", 0.0937, 0.6993, 0.2487], ["H", "2i", 0.1656, 0.8072, 0.1272], ["H", "2i", 0.1751, 0.7958, 0.8918], ["H", "2i", 0.1733, 0.5844, 0.5988], ["H", "2i", 0.1891, 0.1095, 0.5987], ["H", "2i", 0.2028, 0.4459, 0.7317], ["H", "2i", 0.3304, 0.8681, 0.2854], ["H", "2i", 0.3552, 0.4851, 0.4068], ["H", "2i", 0.4184, 0.1758, -0.0266], ["H", "2i", 0.467, 0.1743, 0.1145], ["H", "2i", 0.4165, 0.7253, 0.5756], ["H", "2i", 0.4867, 0.2055, 0.6206], ["H", "2i", 0.559, 0.8985, 0.2496], ["H", "2i", 0.5108, 0.3416, 0.2885], ["H", "2i", 0.4595, 0.6846, -0.0113], ["C", "2i", 0.0406, 0.7652, 0.7529], ["C", "2i", 0.0457, 0.7662, 0.8775], ["C", "2i", 0.0725, 0.7313, 0.1606], ["C", "2i", 0.1061, 0.1965, 0.531], ["C", "2i", 0.1294, 0.5829, 0.6888], ["C", "2i", 0.4224, 0.2653, 0.0406], ["C", "2i", 0.44, 0.9073, 0.3188], ["C", "2i", 0.452, 0.335, 0.377], ["O", "2i", 0.0672, 0.5851, 0.9233], ["O", "2i", 0.0934, 0.3185, 0.2766]], "relaxed_in": "r²SCAN+rVV10", "starting_structure": "a measured one from the Crystallography Open Database"}, "values": {"sites": {"Ga1": {"Vzz_1e21_V_per_m2": -23.9, "asymmetry": 0.64, "Vzz_axis": "at 24° to its shortest bond (to C)", "isotope": "69Ga", "quadrupole_coupling_size_MHz": 98.8, "highest_NQR_line_MHz": 52.7}, "Ga2": {"Vzz_1e21_V_per_m2": 30.1, "asymmetry": 0.03, "Vzz_axis": "towards a neighbouring O", "isotope": "69Ga", "quadrupole_coupling_size_MHz": 124, "highest_NQR_line_MHz": 62.2}, "H1": {"Vzz_1e21_V_per_m2": 2.88, "asymmetry": 0.06, "isotope": "2H", "quadrupole_coupling_size_MHz": 0.199, "highest_NQR_line_MHz": 0.152}, "H2": {"Vzz_1e21_V_per_m2": 2.72, "asymmetry": 0.07, "isotope": "2H", "quadrupole_coupling_size_MHz": 0.188, "highest_NQR_line_MHz": 0.144}, "H3": {"Vzz_1e21_V_per_m2": 2.9, "asymmetry": 0.05, "isotope": "2H", "quadrupole_coupling_size_MHz": 0.201, "highest_NQR_line_MHz": 0.153}, "H4": {"Vzz_1e21_V_per_m2": 2.89, "asymmetry": 0.04, "isotope": "2H", "quadrupole_coupling_size_MHz": 0.2, "highest_NQR_line_MHz": 0.152}, "H5": {"Vzz_1e21_V_per_m2": 2.6, "asymmetry": 0.07, "isotope": "2H", "quadrupole_coupling_size_MHz": 0.18, "highest_NQR_line_MHz": 0.138}, "H6": {"Vzz_1e21_V_per_m2": 2.88, "asymmetry": 0.04, "isotope": "2H", "quadrupole_coupling_size_MHz": 0.199, "highest_NQR_line_MHz": 0.151}, "H7": {"Vzz_1e21_V_per_m2": 2.91, "asymmetry": 0.03, "isotope": "2H", "quadrupole_coupling_size_MHz": 0.201, "highest_NQR_line_MHz": 0.152}, "H8": {"Vzz_1e21_V_per_m2": 2.63, "asymmetry": 0.08, "isotope": "2H", "quadrupole_coupling_size_MHz": 0.182, "highest_NQR_line_MHz": 0.14}, "H9": {"Vzz_1e21_V_per_m2": 2.82, "asymmetry": 0.06, "isotope": "2H", "quadrupole_coupling_size_MHz": 0.195, "highest_NQR_line_MHz": 0.149}, "H10": {"Vzz_1e21_V_per_m2": 2.88, "asymmetry": 0.04, "isotope": "2H", "quadrupole_coupling_size_MHz": 0.199, "highest_NQR_line_MHz": 0.151}, "H11": {"Vzz_1e21_V_per_m2": 2.79, "asymmetry": 0.07, "isotope": "2H", "quadrupole_coupling_size_MHz": 0.193, "highest_NQR_line_MHz": 0.148}, "H12": {"Vzz_1e21_V_per_m2": 2.9, "asymmetry": 0.04, "isotope": "2H", "quadrupole_coupling_size_MHz": 0.2, "highest_NQR_line_MHz": 0.152}, "H13": {"Vzz_1e21_V_per_m2": 2.9, "asymmetry": 0.05, "isotope": "2H", "quadrupole_coupling_size_MHz": 0.201, "highest_NQR_line_MHz": 0.153}, "H14": {"Vzz_1e21_V_per_m2": 2.89, "asymmetry": 0.04, "isotope": "2H", "quadrupole_coupling_size_MHz": 0.2, "highest_NQR_line_MHz": 0.152}, "H15": {"Vzz_1e21_V_per_m2": 2.9, "asymmetry": 0.04, "isotope": "2H", "quadrupole_coupling_size_MHz": 0.2, "highest_NQR_line_MHz": 0.152}, "H16": {"Vzz_1e21_V_per_m2": 2.9, "asymmetry": 0.04, "isotope": "2H", "quadrupole_coupling_size_MHz": 0.2, "highest_NQR_line_MHz": 0.152}, "H17": {"Vzz_1e21_V_per_m2": 2.89, "asymmetry": 0.04, "isotope": "2H", "quadrupole_coupling_size_MHz": 0.2, "highest_NQR_line_MHz": 0.152}, "H18": {"Vzz_1e21_V_per_m2": 2.92, "asymmetry": 0.04, "isotope": "2H", "quadrupole_coupling_size_MHz": 0.201, "highest_NQR_line_MHz": 0.153}, "H19": {"Vzz_1e21_V_per_m2": 2.9, "asymmetry": 0.04, "isotope": "2H", "quadrupole_coupling_size_MHz": 0.201, "highest_NQR_line_MHz": 0.153}, "H20": {"Vzz_1e21_V_per_m2": 2.93, "asymmetry": 0.04, "isotope": "2H", "quadrupole_coupling_size_MHz": 0.202, "highest_NQR_line_MHz": 0.154}, "C1": {"Vzz_1e21_V_per_m2": 4.68, "asymmetry": 0.18}, "C2": {"Vzz_1e21_V_per_m2": 3.34, "asymmetry": 0.25}, "C3": {"Vzz_1e21_V_per_m2": -0.81, "asymmetry": 0.44}, "C4": {"Vzz_1e21_V_per_m2": -1.23, "asymmetry": 0.03}, "C5": {"Vzz_1e21_V_per_m2": 5.04, "asymmetry": 0.28}, "C6": {"Vzz_1e21_V_per_m2": -0.81, "asymmetry": 0.26}, "C7": {"Vzz_1e21_V_per_m2": -1.17, "asymmetry": 0.08}, "C8": {"Vzz_1e21_V_per_m2": -1.17, "asymmetry": 0.15}, "O1": {"Vzz_1e21_V_per_m2": 15.2, "asymmetry": 0.69, "isotope": "17O", "quadrupole_coupling_size_MHz": 9.42, "highest_NQR_line_MHz": 2.62}, "O2": {"Vzz_1e21_V_per_m2": -17.1, "asymmetry": 0.51, "isotope": "17O", "quadrupole_coupling_size_MHz": 10.6, "highest_NQR_line_MHz": 3.03}}}, "ground_state": {"method": "r²SCAN+rVV10", "program": "dft", "energy_above_hull_meV_per_atom": 200, "magnetic_order": "none"}, "notes_on_the_results": {"notes": ["By Löwdin's projections, Ga1's p orbital along the axis of Vzz holds 0.57 electrons, and the two across it 0.34 each on average; Ga2's p orbital along the axis of Vzz holds 0.26 electrons, and the two across it 0.55 each on average. These counts move charge from anions to cations, so they compare only between sites with like neighbours, and to about 0.03 electron. In our tests such counts followed large changes of a gradient, but not always those of about 10%.", "The remaining notes are on the crystal's structure and ground state.", "Its volume ends 7% smaller than in the measured structure from which it began. The calculation leaves out thermal and zero-point expansion."]}, "run_times": {"this_property": ["r²SCAN+rVV10 single point with electric field gradients (64 atoms, 75 k-points): 23 s on 16 vCPUs (Intel Xeon).", "r²SCAN+rVV10 single point (64 atoms, 75 k-points): 62 s on 16 vCPUs (Intel Xeon).", "Together these used 23 vCPU-minutes."]}}